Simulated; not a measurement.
{"step": "Mo(PhMe)2* + O* → Mo(cyclo[C(CH2)CHCHCHCHCH])(PhMe)* + OH*", "abbreviations": {"PhMe": "toluene, C7H8"}, "face": "Mo(110)", "about": "Part of a network of reactions for the thermal atomic layer deposition of Mo on itself. The slab was cut from the crystal at rev-vdW-DF2's lattice (a = 3.149 Å), and is 6.7 Å thick, with its lowest 50% of atoms held. In rev-vdW-DF2's tests of this slab with Cl, CO and an adatom, a finer k-mesh than the energies' moved an energy of adsorption by up to 0.03 eV (1.5%), a wider cell (where the site was the same) by 0.02 eV (0.8%), and more held layers by 0.02 eV (0.9%), where the percentages are of those energies' mean size. ", "method": "Plane-wave PAW DFT in our DFT code. rev-vdW-DF2 made the structures and vibrations, from starts that learned potentials proposed, and r²SCAN+rVV10, optB88-vdW and RPBE are single points on those structures. optB88-vdW is close kin to rev-vdW-DF2, so their agreement shows little, and RPBE has no dispersion, so it binds large fragments too weakly. A star marks what is adsorbed. Each fragment is alone in its cell on a clean face, where a film that grows is crowded and rough. Energies are electronic, with no zero-point energy unless they say so. The slab is Mo100, with its lowest 50 atoms held, in a cell of 1.75 nm² by 27.5 Å, with a dipole correction. Its k-mesh is 2×2 shifted for structures and 3×3 for energies, which are extrapolated from a Gaussian smearing of 0.2 eV. Each energy had a search for lower electronic states. rev-vdW-DF2's also tested for a magnet, and the other methods have spin only where it found one. Wavenumbers are with the slab held still, so by the reduced mass the stretch of a bond to one of its atoms is too low, by up to about half where that atom is much the lighter. Reactants and products are each at their lowest found, and apart, from runs that aren't among those timed here. For a metal complex that any cycle doses, a whole silane, H2, O2, O3 and N2O, that is only among the forms in which it lands from the gas. Atoms count as bonded within 1.22 times the sum of their covalent radii plus 0.1 Å, and hollows of different stacking aren't told apart.", "search": "The learned potential PET-MAD began 18 scans and 40 guesses with the bonds half made, and refined the lowest, which it also tried at 24 other places. Another learned potential climbed from 32 copies of the lowest tops. DFT tried 3 of the lowest paths, and a lower one may exist. Moves between sites and conformers are taken to be faster than the step. One calculator jumped between all these structures, which is the likely cause of any warning on its trajectory's energy.", "known_errors": ["Against 15 barriers of small molecules on Ru, Rh, Ir and NiAl, derived from measurements (three are those of functionals that match molecular beams, one of them RPBE), the mean absolute error was 0.41 eV (46% of the mean size) in rev-vdW-DF2, 0.50 (55%) in r²SCAN+rVV10, 0.35 (39%) in optB88-vdW and 0.16 (18%) in RPBE. On average rev-vdW-DF2 put the 7 from the gas 0.56 eV (77%) too low, the 5 splittings on the surface 0.29 eV (31%) too low and the 3 recombinations 0.28 eV (22%) too high. In rev-vdW-DF2, 29 differences between them of over 0.2 eV (0.87 on average) were 58% off, and 86% had the right sign. So rev-vdW-DF2 missed our pass mark (0.2 eV and 25%, with differences under 50% off and 85% right in sign). RPBE met it. Trends between faces are barely tested. No measured case had a halogen, a precursor or a large ligand, or was on Mo or a silicide.", "In all 26 whole reactions that were checked against tabulated enthalpies (of metal halides, carbonyls and RuO₄), all four methods put the way from the gaseous precursor to the film too far uphill, by a mean 1.6 to 1.9 eV a molecule (47% to 57% of the mean size). Their spread doesn't show this error, and how it's shared among the steps is unknown.", "A random 162 steps were searched again on PET-MAD alone, about three times as hard and from another seed. In rev-vdW-DF2 its top was over 0.1 eV lower (about 14% of a typical barrier) in 24, and that much higher in 11. Only 10 of the lower ones were converged saddles that lead to the products, and those were at most 0.5 eV lower.", "As a test of the program alone, VASP made r²SCAN+rVV10 single points on the same structures for 1099 steps of smaller fragments without spin. Its barriers differed from our DFT code's by a mean 0.004 eV (0.6% of their mean size), and by at most 0.03."], "outcome": "The top is a saddle that was converged on DFT's forces, with a negative curvature along its mode. DFT relaxations from its two sides gave the structures before and after it. Those could stop at 0.05 eV/Å, so either may be a shelf and no true minimum.", "top_above_the_reactants_eV": {"rev-vdW-DF2": 1.22, "r²SCAN+rVV10": 1.27, "optB88-vdW": 1.31, "RPBE": 1.37, "range": "0.15 eV, 12% of their mean size (0.09 eV without RPBE)"}, "reaction_energy_eV": {"rev-vdW-DF2": -2.45, "r²SCAN+rVV10": -2.79, "optB88-vdW": -2.11, "RPBE": -0.97, "range": "1.82 eV, 88% of their mean size (0.68 eV without RPBE)", "signs": "agree"}, "rates": {"about": "By transition-state theory, at kT/h over the highest in free energy of the top and the two sides, with no tunnelling, diffusion or count of equivalent paths. Where two fragments meet, a constant is per site, and is to be multiplied by both coverages. The adsorbate's atoms vibrate harmonically on a rigid slab, with imaginary modes and those under 50 cm⁻¹ raised to that, which understates the entropy of what is loosely bound.", "°C": [200, 300, 400], "forward": {"rev-vdW-DF2_zero_point_change_to_the_top_eV": -0.12, "rev-vdW-DF2_prefactor_over_the_top_at_300_°C_per_s": "2.2e+12", "log10_rate_constant_per_s": {"rev-vdW-DF2": [0.6, 2.7, 4.2], "r²SCAN+rVV10": [0.1, 2.3, 3.8], "optB88-vdW": [-0.3, 1.9, 3.5], "RPBE": [-1.0, 1.3, 3.0], "range": [1.6, 1.4, 1.2], "range_without_RPBE": [0.9, 0.8, 0.7]}}, "backward": {"rev-vdW-DF2_zero_point_change_to_the_top_eV": 0.03, "rev-vdW-DF2_prefactor_over_the_top_at_300_°C_per_s": "2.3e+14", "log10_rate_constant_per_s": {"rev-vdW-DF2": [-25.1, -18.2, -13.3], "r²SCAN+rVV10": [-29.2, -21.6, -16.2], "optB88-vdW": [-22.4, -16.0, -11.4], "RPBE": [-11.0, -6.5, -3.4], "range": [18.2, 15.1, 12.8], "range_without_RPBE": [6.8, 5.6, 4.8]}}}, "in_rev-vdW-DF2": {"apart": {"Mo(PhMe)2*": "C to 1 Mo (×3); C to 3 Mo; C to 2 Mo", "O*": "O to 3 Mo", "Mo(cyclo[C(CH2)CHCHCHCHCH])(PhMe)*": "Mo to 4 Mo; C to 3 Mo; C to 1 Mo (×6); C to 2 Mo (×6)", "OH*": "O to 3 Mo"}, "along_the_path": {"before": {"eV_against_the_top_on_the_structures_mesh": -1.05, "parting_C2–H5_Å": 1.11, "forming_H5–O32_Å": 2.47, "bonded": "C to 1 Mo (×3); C to 3 Mo; C to 2 Mo; O to 3 Mo"}, "top": {"eV_against_the_top_on_the_structures_mesh": 0.0, "parting_C2–H5_Å": 1.45, "forming_H5–O32_Å": 1.2, "bonded": "C to 1 Mo (×5); H to 1 Mo; C to 3 Mo; C to 2 Mo; O to 3 Mo"}, "after": {"eV_against_the_top_on_the_structures_mesh": -0.39, "parting_C2–H5_Å": 2.48, "forming_H5–O32_Å": 0.98, "bonded": "C to 1 Mo (×5); C to 3 Mo; C to 2 Mo; O to 2 Mo"}}, "at_the_top": {"bonds_to_the_slab_Å": {"C2–Mo(s)": [2.47], "H5–Mo(s)": [2.0], "C6–Mo(s)": [2.62], "C7–Mo(s)": [2.27], "C9–Mo(s)": [2.49, 2.58, 2.66], "C11–Mo(s)": [2.27], "C13–Mo(s)": [2.61, 2.62], "C15–Mo(s)": [2.34], "O32–Mo(s)": [2.06, 2.08, 2.32]}, "own_bonds_Å": {"Mo1–C6": 2.4, "C2–C6": 1.49, "Mo1–C7": 2.27, "C6–C7": 1.46, "Mo1–C9": 2.44, "C7–C9": 1.49, "Mo1–C11": 2.23, "C9–C11": 1.48, "Mo1–C13": 2.35, "C11–C13": 1.46, "Mo1–C15": 2.3, "C6–C15": 1.47, "C13–C15": 1.47, "Mo1–C21": 2.28, "C17–C21": 1.5, "Mo1–C22": 2.26, "C21–C22": 1.43, "Mo1–C24": 2.26, "C22–C24": 1.42, "Mo1–C26": 2.25, "C24–C26": 1.42, "Mo1–C28": 2.26, "C26–C28": 1.43, "Mo1–C30": 2.26, "C21–C30": 1.43, "C28–C30": 1.42, "H5–O32": 1.2}, "bader_charge_e": -1.59, "bader_charges_e": {"Mo1": 1.12, "C2": -0.29, "C6": -0.14, "C7": -0.31, "C9": -0.3, "C11": -0.32, "C13": -0.23, "C15": -0.29, "C17": 0.04, "C21": -0.1, "C22": -0.13, "C24": -0.12, "C26": -0.12, "C28": -0.12, "C30": -0.13, "O32": -1.13}, "work_function_eV": {"clean": 4.84, "with_it": 3.86}, "d_band_centre_of_the_bonded_atoms_when_clean_eV": -0.2, "largest_move_of_a_slab_atom_Å": 0.13, "wavenumbers_cm-1": "1223i 25 35 47 78 100 104 111 158 181 187 206 233 257 281 308 312 323 338 346 358 387 392 418 429 447 468 512 517 524 540 563 578 591 599 635 667 677 743 760 783 815 823 830 841 848 865 881 906 936 954 970 970 983 1008 1017 1026 1039 1059 1116 1118 1134 1141 1189 1216 1230 1276 1292 1302 1332 1359 1364 1366 1384 1394 1421 1427 1433 1450 1471 1597 2766 2917 2929 2981 2983 3017 3018 3029 3034 3056 3070 3072 3083 3088 3097", "structure_Å": "Mo1 0.00 0.00 4.07; C2 2.80 1.28 2.55; H3 3.46 0.61 3.11; H4 2.63 2.20 3.15; H5 3.91 1.96 1.92; C6 1.49 0.63 2.30; C7 0.26 1.41 2.31; H8 0.29 2.47 2.57; C9 -1.04 0.75 2.00; H10 -1.94 1.37 2.24; C11 -1.17 -0.69 2.30; H12 -2.14 -1.14 2.55; C13 0.05 -1.49 2.26; H14 -0.01 -2.55 2.54; C15 1.36 -0.83 2.41; H16 2.22 -1.43 2.71; C17 1.68 2.37 5.94; H18 1.28 3.21 5.35; H19 2.69 2.13 5.57; H20 1.78 2.71 6.98; C21 0.78 1.17 5.87; C22 1.30 -0.16 5.92; H23 2.38 -0.30 5.94; C24 0.44 -1.29 5.87; H25 0.87 -2.30 5.86; C26 -0.97 -1.12 5.77; H27 -1.63 -1.99 5.70; C28 -1.51 0.20 5.75; H29 -2.58 0.35 5.64; C30 -0.64 1.33 5.79; H31 -1.06 2.33 5.71; O32 4.87 2.46 1.38; Mo(s) 3.18 1.48 0.12; Mo(s) 0.47 1.51 0.05; Mo(s) -1.29 -1.05 0.07; Mo(s) -2.29 1.56 0.00; Mo(s) 1.45 -1.12 0.09; Mo(s) 6.04 1.45 0.03; Mo(s) 5.00 4.08 0.07"}}, "notes": ["Mo(PhMe)2* is taken as it lands from the gas, with no full bond from its Mo to the slab. A form with one may be much lower, and may be the one in which it lands on another face.", "Whatever has over nine atoms other than H is in a wider cell than the rest. Each energy is taken against its own cell's clean slab."], "doubts": ["Some of these results are doubtful; see the notes after them."], "notes_on_the_results": {"doubts": ["Mo(cyclo[C(CH2)CHCHCHCHCH])(PhMe)* has a ring that lies on the slab, and holds its Mo by only one carbon, so it's well on the way to splitting."]}, "run_times": ["a search for a fragment's poses with the learned potential PET-MAD (131 atoms): 1,387 s on 16 vCPUs (AMD EPYC).", "a search for a step's saddles with the learned potential PET-MAD (132 atoms): 2,087 s on 16 vCPUs (Intel Xeon).", "rev-vdW-DF2 search for a saddle and its ends in our DFT code, with the learned potential PET-MAD choosing the steps, 2 runs (132 atoms): 1,394 to 1,831 s each on 16 vCPUs (AMD EPYC).", "rev-vdW-DF2 relaxation of a slab in our DFT code (100 atoms): 112 s on 16 vCPUs (AMD EPYC).", "rev-vdW-DF2 single point on a slab in our DFT code, with a search for lower electronic states, 2 runs (100 atoms): 46 to 698 s each on 16 vCPUs (AMD EPYC).", "r²SCAN+rVV10 single point on a slab in our DFT code, with a search for lower electronic states, 2 runs (100 to 132 atoms): 342 to 539 s each on 16 vCPUs (AMD EPYC, Intel Xeon).", "optB88-vdW single point on a slab in our DFT code, with a search for lower electronic states, 2 runs (100 to 132 atoms): 82 to 346 s each on 16 vCPUs (AMD EPYC, Intel Xeon).", "RPBE single point on a slab in our DFT code, with a search for lower electronic states, 2 runs (100 to 132 atoms): 78 to 100 s each on 16 vCPUs (AMD EPYC).", "searches for saddles and their ends with a learned potential, and not DFT (132 atoms): 8 s on one shared H100.", "a run of our DFT code that needed more memory (132 atoms): 298 s on 16 vCPUs (AMD EPYC).", "rev-vdW-DF2 single point on a slab in our DFT code, with a search for lower electronic states (132 atoms): 308 s on 32 vCPUs (AMD EPYC).", "rev-vdW-DF2 force constants of an adsorbate by finite differences in our DFT code, 6 runs (132 atoms): 1,417 to 1,778 s each on 16 vCPUs (AMD EPYC, Intel Xeon)."]}